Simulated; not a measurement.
{"formula": "C5H5AgClN5O4", "space_group": "P-1", "property": "orbital make-up of the electronic states", "method": {"name": "r²SCAN+rVV10, with Löwdin's projections of the states", "program": "our DFT code", "known_error": "In our tests on 61 crystals, our DFT code and VASP agreed within 0.05 eV on a centre and 1 point on a share nine times in ten, but another choice of orbitals often changes a share by 10 to 60% of itself, and typically moves a centre by 0.1 eV, or by 0.3 for an early metal's d and 0.7 for a metal's p."}, "notes": ["Our DFT code projects the states on free atoms' orbitals, made orthogonal by Löwdin's method, and our own script averages over energy, so counts and shares are approximate.", "A shell's centre is the mean energy of the middle 80% of its filled states, over all its element's atoms, and its marks are the means around their 10% and 90% points. Its count includes its share of the bonds, so a formally empty shell has one too.", "What a shell has below the lowest energy that is counted, as in the 2s bands of N, O and F, is left out, so its count can be short.", "Energies are from the valence-band top, and states are counted down to −12 eV. A shell may have gaps between its marks, so its centre is a mean and needn't be a level. Weight in a distant band can pull a mark far out, and the centre too.", "The shares of the highest filled and the lowest empty state are means over any states that are degenerate with them. Those within 0.3 eV can differ, since a flatter band nearby can outweigh that state.", "The rest of the states lies in shells that aren't named, such as most elements' outer s, or in no orbital, as between the atoms. Most metals' empty p shells aren't projected on, so their neighbours' counts and shares take in part of that weight.", "The remaining notes are on the crystal's structure and ground state.", "r²SCAN+rVV10 puts Cu's and Ag's filled d levels too high, so such a compound's gap is typically 0.6 to 1.1 eV too narrow, and can close."], "values": {"filled_shells": {"Ag 4d": {"electrons_per_atom": 9.8, "centre_eV": -2.28, "lower_mark_eV": -4.0, "upper_mark_eV": -1.0}, "C 2p": {"electrons_per_atom": 2.3, "centre_eV": -5.67, "lower_mark_eV": -9.3, "upper_mark_eV": -1.5}, "O 2p": {"electrons_per_atom": 4.7, "centre_eV": -3.89, "lower_mark_eV": -8.6, "upper_mark_eV": -1.5}, "N 2p": {"electrons_per_atom": 3.4, "centre_eV": -5.23, "lower_mark_eV": -9.7, "upper_mark_eV": -1.3}, "H 1s": {"electrons_per_atom": 0.5, "centre_eV": -6.86, "lower_mark_eV": -10.0, "upper_mark_eV": -4.6}, "Cl 3p": {"electrons_per_atom": 1.4, "centre_eV": -8.39, "lower_mark_eV": -8.8, "upper_mark_eV": -6.7}}, "shares_within_0.3_eV_of_the_valence_band_top_percent": {"Ag 4d": 52, "N 2p": 26, "C 2p": 5, "O 2p": 4, "the rest": 13}, "shares_within_0.3_eV_of_the_conduction_band_bottom_percent": {"C 2p": 62, "N 2p": 33, "the rest": 5}, "shares_of_the_highest_filled_state_percent": {"Ag 4d": 50, "N 2p": 27, "C 2p": 5, "O 2p": 5, "the rest": 13}, "shares_of_the_lowest_empty_state_percent": {"C 2p": 64, "N 2p": 30, "the rest": 5}}, "structure": {"cell": {"a": 5.799, "b": 8.164, "c": 10.181, "alpha": 109.66, "beta": 92.54, "gamma": 102.9}, "sites": [["Ag", "2i", 0.0062, 0.431, 0.1135], ["C", "2i", 0.3142, 0.3212, 0.8751], ["C", "2i", 0.3217, 0.3889, 0.6765], ["C", "2i", 0.4019, 0.2133, 0.0287], ["C", "2i", 0.4277, 0.796, 0.2906], ["C", "2i", 0.4866, 0.2919, 0.6285], ["O", "2i", 0.0127, 0.9226, 0.8064], ["O", "2i", 0.0424, 0.8719, 0.5662], ["O", "2i", 0.0996, 0.3747, 0.3592], ["O", "2i", 0.3081, 0.7844, 0.6968], ["N", "2i", 0.2321, 0.4059, 0.7991], ["N", "2i", 0.2624, 0.3135, 1.0001], ["N", "2i", 0.2718, 0.894, 0.3218], ["N", "2i", 0.4597, 0.8418, 0.0673], ["N", "2i", 0.4805, 0.2257, 0.8338], ["H", "2i", 0.1938, 0.9054, 0.4105], ["H", "2i", 0.2186, 0.9507, 0.2551], ["H", "2i", 0.2552, 0.457, 0.6142], ["H", "2i", 0.4024, 0.1808, 0.1229], ["H", "2i", 0.4507, 0.718, 0.4717], ["Cl", "2i", 0.0669, 0.8006, 0.6775]], "relaxed_in": "r²SCAN+rVV10", "starting_structure": "a measured one from the Crystallography Open Database"}, "ground_state": {"method": "r²SCAN+rVV10", "program": "our DFT code", "energy_above_hull_meV_per_atom": 570, "magnetic_order": "none"}, "run_times": {"this_property": ["Our DFT code, r²SCAN+rVV10 single point with density of states (42 atoms, 60 k-points, 480-point k-mesh for the density of states): 71 s on 16 vCPUs (AMD EPYC)."]}}